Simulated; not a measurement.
{"formula": "Ru2AlSn", "space_group": "P4/mmm", "property": "relaxed structure and formation energy", "method": {"name": "r²SCAN", "program": "dft", "known_error": "On alloys and other crystals with few anions or none in our tests, it missed measured formation enthalpies by 0.05 eV per atom and volumes by 1.5% on average. Its competing phases and elements may have used any of our builds. Put on one zero, their energies agreed within 0.13 meV per atom in nine of ten, but about one magnetic run in fifty ended in another state."}, "notes": ["A learned potential took the relaxation's first steps, and DFT finished it. No distortion of lower symmetry was looked for, except any that an order of spins or orbitals brings, so the crystal may be unstable against one.", "The values with spin–orbit coupling rest on a further run, with no atom moved. All the others leave it out.", "The hull is built from a list of measured and predicted phases of these elements, in the same method. Most of those were relaxed by a learned potential and then loosely by DFT, which in a few left the potential's cell as it was.", "In our tests the cohesive energies of 22 transition metals missed by 0.4 eV per atom on average, and a compound carries its elements' errors in proportion.", "The states at the Fermi level are averaged over about 0.1 eV.", "The formation energy is relative to hcp Ru, fcc Al and grey Sn.", "r²SCAN puts grey tin, the reference for Sn, about 0.1 eV per atom too far below white tin, the metal (against the real difference in Mehl et al., arXiv:2010.07168). So a metal's formation energy can be about 0.1 eV too high for each Sn atom, as our fit to measured intermetallics also finds, with a wide scatter. That changes its energy above the hull only where elemental Sn is a competing phase."], "values": {"formation_energy_eV_per_atom": -0.391, "energy_above_hull_meV_per_atom": 28, "cohesive_energy_eV_per_atom": 5.25, "band_gap_eV": 0.0, "states_at_fermi_level_per_eV_per_atom": 0.34, "unenhanced_sommerfeld_coefficient_mJ_per_K2_per_mol_of_atoms": 0.81, "density_g_per_cm3": 9.77, "volume_Å3_per_atom": 14.78, "magnetic_order": "none", "formation_energy_with_spin_orbit_eV_per_atom": -0.387, "band_gap_with_spin_orbit_eV": 0.0, "states_at_fermi_level_with_spin_orbit_per_eV_per_atom": 0.37, "dimensions_of_bonding": 3, "is_polar": false, "nearest_neighbours_Å": {"Ru–Al": 2.64, "Ru–Sn": 2.72}, "neighbours": {"Ru": "4 Al at 2.64 Å, 4 Sn at 2.72 Å and 6 Ru (1 at 2.95, 4 at 3.10 and 1 at 3.21 Å)", "Al": "8 Ru at 2.64 Å, 2 Sn at 3.08 Å and 4 Al at 3.10 Å", "Sn": "8 Ru at 2.72 Å, 2 Al at 3.08 Å and 4 Sn at 3.10 Å"}, "lowest_mixture_of_other_formulas": [{"formula": "RuAl", "space_group": "Pm-3m", "share_of_atoms": 0.5, "formation_energy_eV_per_atom": -0.712, "structure_is_from": "the Materials Project"}, {"formula": "Ru2Sn3", "space_group": "P-4c2", "share_of_atoms": 0.417, "formation_energy_eV_per_atom": -0.151, "structure_is_from": "the Materials Project"}, {"formula": "Ru", "share_of_atoms": 0.083}], "energy_above_that_mixture_meV_per_atom": 28}, "structure": {"cell": {"a": 3.098, "c": 6.162}, "sites": [["Ru", "2g", 0, 0, 0.2395], ["Al", "1c", 0.5, 0.5, 0], ["Sn", "1d", 0.5, 0.5, 0.5]], "relaxed_in": "r²SCAN", "before_relaxation": {"source": "a calculated one from the Alexandria database", "space_group": "P4/mmm", "cell": {"a": 3.124, "c": 6.21}, "sites": [["Ru", "2g", 0, 0, 0.2386], ["Al", "1c", 0.5, 0.5, 0], ["Sn", "1d", 0.5, 0.5, 0.5]]}}, "notes_on_the_results": {"notes": ["Another structure of this formula, one built by analogy with a form of Ru₂AlGe, in space group Fm-3m, lies 24 meV per atom below the crystal. That structure has a formation energy of −0.415 eV per atom and 14.8 Å³ per atom, and is listed with 4 atoms in its primitive cell. On its own mesh of k-points, that structure's gap is zero in r²SCAN.", "No lower state came from starting with parallel spins."]}, "run_times": {"relaxation_and_ground_state": ["The learned potential PET-MAD, first guess at the structure, which DFT may not use (4 atoms): 13 s on 4 vCPUs (AMD EPYC).", "r²SCAN single point, 4 runs (4 atoms): from 7 s (144 k-points, spin-polarised) to 9 s (512 k-points, spin-polarised, light settings) on 4 vCPUs (Intel Xeon), summing to 32 s.", "r²SCAN relaxation (4 atoms, 576 k-points, 6 steps): 12 s on 4 vCPUs (Intel Xeon).", "r²SCAN relaxation (4 atoms, 3,584 k-points, 4 steps): 15 s on 16 vCPUs (Intel Xeon).", "r²SCAN single point with band energies (4 atoms, 810 k-points, bands at 325 k-points): 14 s on 4 vCPUs (Intel Xeon).", "r²SCAN single point with density of states (4 atoms, 2,744 k-points): 20 s on 4 vCPUs (Intel Xeon).", "r²SCAN+SOC single point with density of states (4 atoms, 2,744 k-points): 24 s on 16 vCPUs (Intel Xeon).", "Together these used 16 vCPU-minutes."]}}